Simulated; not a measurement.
{"formula": "RbNiMnS3", "space_group": "P2_1/m", "property": "relaxed structure and formation energy", "method": {"name": "r²SCAN", "program": "dft", "known_error": "On magnetic metals in our tests, it missed measured formation enthalpies by 0.08 eV per atom and volumes by 2% on average. Its competing phases and elements may have used any of our builds. Put on one zero, their energies agreed within 0.13 meV per atom in nine of ten, but about one magnetic run in fifty ended in another state."}, "notes": ["A learned potential took the relaxation's first steps, and DFT finished it. No distortion of lower symmetry was looked for, except any that an order of spins or orbitals brings, so the crystal may be unstable against one.", "The hull is built from a list of measured and predicted phases of these elements, in the same method. Most of those were relaxed by a learned potential and then loosely by DFT, which in a few left the potential's cell as it was.", "In our tests the cohesive energies of 22 transition metals missed by 0.4 eV per atom on average, and a compound carries its elements' errors in proportion.", "The states at the Fermi level are averaged over about 0.1 eV.", "A label such as S1 counts that element's sites, in the structure's order.", "Our list of phases has no other structure of this formula, so none was compared.", "Without a U, r²SCAN can turn an insulating sulfide or selenide with moments into a metal, as r²SCAN did GaV₄S₈ in our tests, though most such metals had no gap in HSE06 either.", "r²SCAN can give a metal moments that are too large, or that the real one lacks, and can choose the wrong order."], "values": {"formation_energy_eV_per_atom": -0.906, "energy_above_hull_meV_per_atom": 77, "cohesive_energy_eV_per_atom": 3.82, "band_gap_eV": 0.0, "states_at_fermi_level_per_eV_per_atom": 0.21, "unenhanced_sommerfeld_coefficient_mJ_per_K2_per_mol_of_atoms": 0.5, "density_g_per_cm3": 3.59, "volume_Å3_per_atom": 22.75, "magnetic_order": "antiferromagnetic", "kind_of_order_is_decided_in_this_method": true, "net_moment_μB_per_formula_unit": 0.0, "dimensions_of_bonding": 3, "is_polar": false, "nearest_neighbours_Å": {"Ni–S": 2.22, "Mn–S": 2.37, "Rb–S": 3.25}, "neighbours": {"Rb": "7 S at 3.25 to 3.50 Å", "Ni": "4 S (2 at 2.22, 1 at 2.25 and 1 at 2.26 Å) and 2 Ni at 2.56 Å [NiS₄ tetrahedron, angles 106 to 116°]", "Mn": "6 S (5 at 2.37 to 2.56 and 1 at 2.98 Å) [MnS₆ octahedron, uneven bonds, angles 83 to 97°]", "S1": "1 Ni at 2.25 Å, 2 Mn at 2.41 Å and 3 Rb (2 at 3.43 and 1 at 3.50 Å)", "S2": "3 Mn (2 at 2.37 and 1 at 2.56 Å) and 2 Rb at 3.25 Å", "S3": "3 Ni (2 at 2.22 and 1 at 2.26 Å), 1 Mn at 2.98 Å and 2 Rb at 3.36 Å"}, "shortest_distances_of_other_pairs_Å": {"Ni–Mn": 3.34, "Mn–Mn": 3.46, "Rb–Rb": 3.56, "Rb–Ni": 3.81}, "lowest_mixture_of_other_formulas": [{"formula": "Rb2Mn3S4", "space_group": "Ibam", "share_of_atoms": 0.5, "formation_energy_eV_per_atom": -1.313, "structure_is_from": "the Materials Project"}, {"formula": "NiS2", "space_group": "Pa-3", "share_of_atoms": 0.25, "formation_energy_eV_per_atom": -0.429, "structure_is_from": "the Materials Project"}, {"formula": "Rb2Ni3S4", "space_group": "Fmmm", "share_of_atoms": 0.25, "formation_energy_eV_per_atom": -0.878, "structure_is_from": "the Materials Project"}], "energy_above_that_mixture_meV_per_atom": 77}, "structure": {"cell": {"a": 8.648, "b": 3.561, "c": 9.415, "beta": 109.67}, "sites": [["Rb", "2e", 0.2025, 0.25, 0.2314], ["Ni", "2e", 0.0792, 0.25, 0.5939], ["Mn", "2e", 0.6517, 0.25, 0.1342], ["S", "2e", 0.1554, 0.25, 0.8471], ["S", "2e", 0.5214, 0.25, 0.8465], ["S", "2e", 0.8053, 0.25, 0.4685]], "relaxed_in": "r²SCAN", "before_relaxation": {"source": "a calculated one from the Open Quantum Materials Database", "space_group": "P2_1/m", "cell": {"a": 8.304, "b": 3.558, "c": 9.265, "beta": 116.22}, "sites": [["Rb", "2e", 0.2447, 0.25, 0.2649], ["Ni", "2e", 0.0843, 0.25, 0.6071], ["Mn", "2e", 0.6865, 0.25, 0.1562], ["S", "2e", 0.1323, 0.25, 0.8606], ["S", "2e", 0.5182, 0.25, 0.8702], ["S", "2e", 0.7827, 0.25, 0.4352]]}}, "notes_on_the_results": {"notes": ["Through its 4 S, Ni shares edges with 2 Ni and 2 Mn, and corners with 2 Ni (Ni–S–Ni 107°) and 1 Mn. Through its 6 S, Mn shares edges with 2 Ni and 4 Mn, and a corner with 1 Ni. That count leaves out Rb.", "The formation energy is relative to bcc Rb, ferromagnetic fcc Ni, antiferromagnetic δ-Mn (lower in r²SCAN than its usual form) and orthorhombic S₈.", "Its electrons could fill whole bands, but these overlap the next by at least 0.94 eV."]}, "run_times": {"relaxation_and_ground_state": ["The learned potential PET-OMat, first guess at the structure, which DFT may not use (12 atoms): 8 s on 4 vCPUs (AMD EPYC).", "r²SCAN single point (12 atoms, 40 k-points, spin-polarised): 4.5 min on 4 vCPUs (Intel Xeon).", "r²SCAN single point, 3 runs (12 atoms, spin-polarised, light settings): from 1.9 min to 3.4 min (both of those: 140 k-points) on 16 vCPUs (Intel Xeon), summing to 8.0 min.", "r²SCAN relaxation, 6 runs (spin-polarised): from 22 s (12 atoms, 144 k-points, 4 steps) to 2.0 min (24 atoms, 72 k-points, 10 steps) on 16 vCPUs (Intel Xeon), summing to 7.8 min.", "r²SCAN single point, 45 runs (spin-polarised): from 5 s (12 atoms, 120 k-points, light settings) to 69 s (24 atoms, 192 k-points) on 16 vCPUs, summing to 16 min.", "r²SCAN single point with band energies (24 atoms, 192 k-points, bands at 146 k-points, spin-polarised): 3.2 min on 16 vCPUs (Intel Xeon).", "Together these used 9.6 vCPU-hours."]}}